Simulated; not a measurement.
{"formula": "MgHfZrCu", "space_group": "P4mm", "property": "optical response and colour of a metal", "method": {"name": "r²SCAN", "program": "dft", "known_error": "In our tests on 21 metals, its reflectance near 633 nm missed the measured one by 4 percentage points in the median, but by 19 to 28 in copper, TiN and AuAl₂, and in an earlier test by 38 in VN."}, "notes": ["The spectrum is that of independent particles, without local fields or spin–orbit coupling. The free electrons' damping isn't calculated, but taken as 0.1 eV. The transitions between bands are smeared by 0.1 eV, and their lifetimes, which would smooth peaks and dips, are left out.", "A reflectance is a flat surface's at normal incidence, and the colour is that of its mirror reflection in daylight. They and ε are means over polarisations. The film is free-standing and has that mean ε, and the sunlight is AM1.5G. The sphere is far smaller than the wavelength, and a value for a range is a mean over photon energy.", "r²SCAN puts the filled d bands of Cu too high, so any transitions from them begin too low, in a true metal by some tenths of an eV.", "The lowest plasmon is taken as the first energy at which ε₁ rises through zero with an ε₂ under 2, or under 5 if that zero is sharp. The strongest peak of energy loss can lie far higher. Over 8 eV ε₁ often grazes zero, so the plasmon can be many eV wide, and another zero could have counted. Its energy hasn't been tested against measurement."], "values": {"unscreened_plasma_energy_of_free_electrons_eV": 3.49, "least_unscreened_plasma_energy_over_polarisations_eV": 2.88, "polarisation_of_plasmon_and_onset": "across c", "lowest_plasmon_eV": 14.85, "interband_onset_eV": null, "reflectance_percent": {"450 nm": 60, "550 nm": 57, "633 nm": 61, "650 nm": 61}, "permittivity_at_633_nm": {"ε1": -4.4, "ε2": 26}, "interband_ε2": {"0.5 eV": 43, "0.75 eV": 47, "1 eV": 38, "1.25 eV": 40, "1.5 eV": 34, "2 eV": 25, "3 eV": 13, "5 eV": 7.7}, "plasmonic_quality_−ε1/ε2_at_633_nm": 0.17, "colour_CIELAB": {"L*": 81, "a*": 3, "b*": -1, "C*": 3}, "sunlight_absorbed_by_an_opaque_piece_percent": 39, "daylight_through_a_10_nm_film_percent": 21, "width_of_hyperbolic_range_eV": 0.0, "absorption_of_a_small_sphere_in_water_um2_per_um3": {"400 to 700 nm": 15, "700 to 1350 nm": 4.0}, "mean_interband_ε2_from_800_to_2500_nm": 41}, "structure": {"cell": {"a": 3.153, "c": 7.918}, "sites": [["Mg", "1a", 0, 0, 0], ["Hf", "1a", 0, 0, 0.415], ["Zr", "1b", 0.5, 0.5, 0.6857], ["Cu", "1b", 0.5, 0.5, 0.2056]], "relaxed_in": "r²SCAN", "starting_structure": "a calculated one from the Alexandria database"}, "ground_state": {"method": "r²SCAN", "program": "dft", "energy_above_hull_meV_per_atom": 14, "magnetic_order": "none"}, "notes_on_the_results": {"notes": ["The free electrons' plasma energy is 3.49 eV (3.8 across c and 2.9 along c). The plasmon is given for light polarised across c, where the crystal conducts best. That polarisation's ε₁ first rises through zero at 0.57 eV, but with an ε₂ of 42 that is too damped to count as a plasmon. The lowest zero that is sharp, or has little loss, is the plasmon at 14.85 eV.", "Up to 8 eV, the mean ε₂ of the transitions between bands has local peaks of 49 at 0.7 eV and 4.6 at 6.8 eV. For light polarised across c, the ε₂ of the transitions between bands is already over 1 at 0.3 eV, the lowest energy that is looked at, so no onset is given. A clear window, in which it stays under 1 just above the plasmon, is looked for only where the plasmon lies under 5 eV.", "The absorption of a small sphere of it in water has no strong, clear peak between 0.5 and 5 eV, but rises to 67 μm² per μm³ by 5 eV. The sphere's plasmon needs ε₁ near −3.5 and a small ε₂.", "From 3.54 eV to 4.27 eV, ε₁ is negative for one polarisation and positive for another, and that is the widest of several such stretches. But to count as hyperbolic it has to be larger in size than ε₂ in both, and no such range is 0.05 eV wide. Within that stretch it comes nearest at 3.68 eV, where ε is −4.3 + 11i across c and 1.3 + 7.5i along c."]}, "run_times": {"this_property": ["r²SCAN single point with independent-particle optics (4 atoms, 726 k-points, 363-point k-mesh for the optics, 68 bands, k·p interpolation between the k-points): 41 s on 4 vCPUs (AMD EPYC)."]}}